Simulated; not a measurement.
{"formula": "KMo3O9", "space_group": "C2/m", "property": "relaxed structure and ground state", "method": {"name": "PBEsol", "program": "dft", "in_general": "The crystal is relaxed with density functional theory in a plane-wave PAW code, using PBEsol, a GGA functional, with spin. DFT starts from a learned potential's guess (PET-MAD or PET-OMat) where that lies near the starting structure, and from the starting structure too where the guess goes far. A few collinear magnetic orders are tried wherever a moment survives, and the relaxation keeps the starting symmetry unless such an order lowers it. All this is at 0 K, for perfectly ordered crystals, without zero-point energy, spin–orbit coupling, a Hubbard U or long-range dispersion forces."}, "structure": {"cell": {"a": 14.827, "b": 7.659, "c": 6.369, "beta": 92.47}, "sites": [["K", "4i", 0.1963, 0, 0.8389], ["Mo", "4i", 0.3804, 0, 0.3623], ["Mo", "8j", 0.0582, 0.24, 0.2673], ["O", "4g", 0, 0.2412, 0], ["O", "4i", 0.0382, 0, 0.2949], ["O", "4i", 0.2806, 0, 0.4858], ["O", "4i", 0.3516, 0, 0.1004], ["O", "4i", 0.4621, 0, 0.6935], ["O", "8j", 0.0808, 0.262, 0.588], ["O", "8j", 0.1672, 0.2382, 0.2007]], "relaxed_in": "PBEsol", "starting_structure": "a measured one from the Crystallography Open Database", "before_relaxation": {"space_group": "C2/m", "cell": {"a": 14.299, "b": 7.737, "c": 6.394, "beta": 92.62}, "sites": [["K", "4i", 0.183, 0, 0.8351], ["Mo", "4i", 0.377, 0, 0.3594], ["Mo", "8j", 0.0601, 0.2396, 0.269], ["O", "4g", 0, 0.2415, 0], ["O", "4i", 0.0401, 0, 0.2951], ["O", "4i", 0.2739, 0, 0.4824], ["O", "4i", 0.3473, 0, 0.0967], ["O", "4i", 0.4615, 0, 0.6897], ["O", "8j", 0.0835, 0.2622, 0.5911], ["O", "8j", 0.1726, 0.2412, 0.2037]]}}, "values": {"volume_Å3_per_atom": 13.9, "density_g_per_cm3": 4.33, "formation_energy_eV_per_atom": -2.048, "band_gap_eV": 0.72, "least_direct_gap_eV": 0.76, "magnetic_order": "none"}, "measured": ["Measured at an unlisted temperature: a = 14.299 Å, b = 7.737 Å, c = 6.394 Å and β = 92.62° (Zeitschrift für Naturforschung B 32, 365, 1977; COD 7221173). The relaxed volume is 2.3% larger. In the measured cell, the relaxed fractional coordinates put every atom within 0.20 Å of its measured place."], "notes_on_the_results": {"notes": ["Relaxed KMo₃O₉: space group C2/m, 26 atoms in the primitive cell, 13.90 Å³ per atom, 4.33 g/cm³", "Neighbours: K has 8 O at 2.62 to 3.05 Å [3 more O at 3.54 to 3.63 Å]. Mo1 has 6 O (2 at 1.70 to 1.71, 2 at 1.93 and 2 at 2.38 to 2.39 Å, the nearest two 105° apart) [MoO₆ octahedron, uneven bonds, angles 71 to 105°]. Mo2 has 6 O at 1.69 to 2.30 Å [MoO₆ octahedron, uneven bonds, angles 73 to 101°]. O1 and O2 have 2 Mo at 1.87 to 1.88 Å (158 to 179° apart). O3 and O4 have 1 Mo at 1.70 to 1.71 Å and 1 K at 2.62 to 2.78 Å. O5 has 4 Mo (2 at 2.03, 1 at 2.38 and 1 at 2.39 Å, the nearest two 157° apart). O6 has 3 Mo (1 at 1.93, 1 at 2.06 and 1 at 2.30 Å) and 1 K at 3.05 Å. O7 has 1 Mo at 1.69 Å and 2 K at 2.87 and 2.99 Å. The shortest Mo–Mo distance is 3.19 Å and K–Mo 3.94 Å.", "Formation energy: −2.048 eV per atom, from bcc K (space group Im-3m), bcc Mo (space group Im-3m) and O₂ molecules.", "Magnetism: no moments. No lower state came from starting with parallel or opposed spins.", "Band gap (PBEsol): 0.72 eV, indirect, from the zone-boundary point k = (0.5, 0.5, 0) to a point near k = (0.25, 0.5, −0.3). The least direct gap is 0.76 eV, at the zone-boundary point k = (0.5, 0.5, 0). Here k is in the reciprocal axes of the conventional cell."]}, "run_times": {"this_calculation": ["The learned potential PET-MAD, first guess at the structure, which DFT may not use (26 atoms): 11 s on 4 vCPUs (Intel Xeon).", "PBEsol single point, 3 runs (26 atoms): from 10 s (16 k-points, light settings) to 23 s (16 k-points, spin-polarised, light settings) on 4 vCPUs (AMD EPYC), summing to 48 s.", "PBEsol single point (26 atoms, 120 k-points): 14 s on 16 vCPUs (Intel Xeon).", "PBEsol relaxation (26 atoms, 30 k-points, 8 steps): 15 s on 16 vCPUs (Intel Xeon).", "PBEsol single point with band energies, 2 runs (26 atoms, 75 k-points): 10 s (bands at 53 k-points) and 19 s (bands at 118 k-points) on 16 vCPUs (AMD EPYC).", "Together these used 19 vCPU-minutes."]}}